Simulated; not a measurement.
{"material": "amorphous Ge₃₇Te₃₈Se₂₅", "family": "selector and phase-change alloys", "design": {"base": "Ge", "second": "Se", "second_percent": 25, "third": "Te", "third_percent": 38, "fourth": null, "fourth_percent": 0}, "nominal_atomic_percent": {"Ge": 37.0, "Se": 25.0, "Te": 38.0}, "method": "One cell of this glass, which learned potentials quenched from the melt and DFT then relaxed. One cell's values scatter about the glass's. The melts were cooled under a load, which was chosen to bring six trial glasses near their measured densities. So fast a quench leaves more disorder than a real glass has, and the composition may really crystallise or unmix. VASP then calculated the cells in r²SCAN+rVV10 at one k-point, without spin. A cell counts as relaxed if no force is over 0.15 eV/Å. A learned potential proposes how the ions follow a strain or a field, and directions in which it slides are pinned. That can leave one cell's modulus a fifth too high. The moduli are Voigt's averages, an upper bound. Neighbours are counted within 0.4 Å of the sum of their covalent radii but not across four-membered rings, and their means are over the atoms. The mean bond length averages each kind of bond's median. The formation energy is from the elements' crystals and molecules, whose runs had their own cutoff and k-meshes, with no correction. The electrons' responses are plain r²SCAN's. The spectrum is of independent electrons on a finer mesh, with the empty bands raised by HSE06's shift. Tauc's line is fitted where α is 100,000 to 400,000 per cm. The index is at 1550 nm, from that spectrum alone. The index leaves out the defects' absorption, below the Tauc gap or under 0.25 eV in r²SCAN. A nearly gapless cell's index can be a fifth from the others'.", "check_against_measurements": {"summary": "Against measurements on chalcogenide films and glasses, this method's mean error, and its root-mean-square error in a change, were: density 3% low and 4% (32 cases, and 1 with no value); Young's modulus 14% low and 20% (32 cases); index 7% high and 11% (18 cases); dielectric constant κ 4% high and 24% (8 cases, and 2 with no value); Tauc gap 22% low and 29% (27 cases). Over amorphous materials of all sorts, they were 1% high and 2% for 50 bond lengths, and 1% high and 13% for 53 coordination numbers. Between like materials the Tauc gap did no better than predicting no change. There were too few cases to judge dielectric constant κ. No formation energy or thermal conductivity was compared.", "properties": {"density": {"bar": "met", "least_change_taken_as_resolved": "10%"}, "Young's modulus": {"bar": "missed, with an error in a change of 20%, against a bar of 13% and 44% for predicting no change", "least_change_taken_as_resolved": "22%"}, "refractive index": {"bar": "missed, with an error in a change of 11%, against a bar of 3.5% and 22% for predicting no change", "least_change_taken_as_resolved": "13%"}, "mean bond length": {"bar": "missed, with an error in a change of 2.7% among films, against a bar of 2% and 22% for predicting no change", "least_change_taken_as_resolved": "4%"}, "mean coordination number": {"bar": "missed, with an error in a change of 13% (15% among films), against a bar of 10% and 69% for predicting no change", "least_change_taken_as_resolved": "17%"}}, "failed": {"Tauc gap, between like materials": "an error in a change of 29%, against a bar of 9% and 24% for predicting no change"}}, "atoms_in_the_cell": {"Ge": 37, "Se": 25, "Te": 38}, "density_g_per_cm3": 4.911, "youngs_modulus_gpa": 19.049, "mean_coordination": 2.74, "mean_bond_length_angstrom": 2.535, "formation_energy_ev_per_atom": -0.05, "static_dielectric_constant": 15.997, "refractive_index": 3.432, "tauc_gap_ev": 0.877, "bulk_modulus_gpa": 15.678, "shear_modulus_gpa": 7.341, "electronic_dielectric_constant": 10.577, "hse06_gap_between_levels_at_gamma_ev": 1.013, "failures": [], "structure_from_the_learned_potential": {"cubic_cell_side_angstrom": 14.699, "positions_angstrom": {"Ge": [[3.347, 3.574, 6.344], [7.646, 0.794, 11.567], [2.372, 7.256, 1.123], [10.627, 5.102, 0.464], [9.643, 1.109, 4.054], [7.029, 13.071, 4.297], [7.366, 12.184, 13.316], [5.705, 1.329, 5.025], [8.063, 6.87, 2.277], [0.484, 7.524, 10.057], [9.649, 12.669, 12.425], [12.944, 3.747, 3.497], [7.184, 4.055, 13.105], [10.483, 3.838, 7.629], [4.765, 9.35, 10.898], [12.9, 12.444, 3.986], [0.049, 1.059, 1.169], [10.035, 12.396, 1.483], [0.3, 2.01, 12.227], [1.975, 9.626, 13.045], [1.842, 12.676, 3.155], [0.057, 6.734, 3.328], [12.965, 14.628, 2.737], [12.128, 9.842, 11.33], [2.894, 13.878, 12.426], [8.582, 0.58, 7.635], [0.776, 13.21, 6.725], [8.571, 9.226, 10.243], [3.989, 11.451, 5.799], [11.24, 7.16, 9.115], [4.319, 6.074, 8.95], [0.476, 13.045, 12.506], [11.716, 5.347, 4.915], [7.909, 6.455, 7.81], [1.02, 14.161, 9.096], [2.006, 3.181, 8.99], [5.132, 5.132, 0.484]], "Se": [[2.784, 5.002, 0.443], [3.18, 13.99, 9.929], [1.56, 14.395, 4.827], [0.12, 1.762, 9.694], [6.402, 6.843, 9.833], [6.767, 2.923, 11.049], [2.484, 1.724, 12.901], [5.957, 6.095, 13.162], [12.625, 4.651, 7.021], [10.61, 7.866, 11.432], [10.628, 0.049, 1.847], [9.401, 8.572, 7.915], [6.653, 10.074, 12.584], [4.923, 5.324, 6.737], [1.931, 11.125, 6.965], [8.954, 4.663, 2.075], [6.103, 2.97, 0.249], [3.571, 1.766, 7.887], [1.016, 7.537, 12.368], [6.977, 0.652, 3.148], [0.502, 4.417, 3.693], [9.428, 5.087, 9.336], [3.639, 8.896, 14.651], [2.915, 10.979, 11.401], [1.196, 4.271, 7.031]], "Te": [[7.18, 14.07, 9.475], [2.431, 7.66, 3.716], [5.925, 14.338, 13.139], [12.65, 1.506, 4.811], [14.505, 7.304, 0.78], [9.317, 4.254, 5.333], [11.328, 11.559, 14.083], [13.812, 12.872, 10.253], [0.059, 11.022, 14.077], [5.324, 9.234, 6.699], [10.823, 1.47, 8.582], [13.965, 4.381, 12.687], [5.301, 13.712, 6.406], [12.805, 7.713, 4.717], [10.042, 0.538, 12.524], [10.196, 11.533, 10.113], [8.629, 8.236, 0.165], [5.573, 6.442, 2.682], [3.318, 4.499, 10.782], [11.25, 7.627, 0.589], [13.52, 9.222, 8.994], [9.355, 13.595, 5.755], [12.53, 3.398, 0.941], [7.192, 9.977, 4.598], [9.762, 4.28, 12.859], [7.492, 12.056, 1.261], [10.763, 11.004, 3.528], [13.801, 5.233, 10.064], [0.037, 10.825, 3.247], [6.052, 10.756, 8.929], [8.887, 7.825, 4.574], [3.825, 2.76, 3.956], [2.217, 14.191, 1.112], [7.073, 2.616, 6.915], [4.062, 11.313, 3.208], [13.524, 0.202, 13.538], [12.92, 12.722, 6.598], [2.601, 8.015, 8.52]]}}, "structure_relaxed_by_dft": {"cubic_cell_side_angstrom": 14.761, "positions_angstrom": {"Ge": [[3.304, 3.593, 6.348], [7.679, 0.805, 11.592], [2.357, 7.359, 1.151], [10.66, 5.129, 0.443], [9.707, 1.052, 4.08], [6.89, 13.109, 4.223], [7.377, 12.29, 13.436], [5.727, 1.408, 4.969], [8.108, 7.034, 2.174], [0.52, 7.589, 10.146], [9.652, 12.667, 12.441], [12.946, 3.769, 3.476], [7.163, 4.124, 13.152], [10.475, 3.786, 7.648], [4.843, 9.394, 11.046], [13.031, 12.536, 3.985], [0.056, 1.097, 1.202], [10.168, 12.427, 1.43], [0.359, 1.999, 12.29], [1.972, 9.65, 13.056], [1.95, 12.792, 3.217], [0.067, 6.745, 3.419], [13.038, 14.689, 2.713], [12.198, 9.905, 11.337], [2.953, 13.876, 12.413], [8.521, 0.53, 7.652], [0.806, 13.236, 6.752], [8.586, 9.136, 10.364], [4.174, 11.425, 6.031], [11.363, 7.193, 8.979], [4.323, 6.031, 9.002], [0.484, 13.113, 12.495], [11.664, 5.309, 4.932], [7.925, 6.522, 7.817], [0.991, 14.172, 9.103], [2.003, 3.176, 9.033], [5.133, 5.254, 0.501]], "Se": [[2.784, 5.094, 0.503], [3.17, 14.015, 9.93], [1.528, 14.49, 4.872], [0.15, 1.733, 9.757], [6.442, 6.678, 9.898], [6.818, 2.954, 11.094], [2.555, 1.687, 12.934], [5.89, 6.154, 13.18], [12.633, 4.44, 6.97], [10.907, 7.806, 11.358], [10.691, 0.022, 1.821], [9.359, 8.651, 8.013], [6.415, 10.214, 12.888], [4.911, 5.306, 6.771], [1.941, 11.158, 6.978], [9.011, 4.819, 2.117], [6.127, 3.092, 0.295], [3.523, 1.748, 7.861], [1.067, 7.526, 12.462], [7.0, 0.65, 3.108], [0.468, 4.404, 3.681], [9.57, 5.201, 9.328], [3.625, 8.983, 14.708], [2.886, 10.961, 11.343], [1.19, 4.351, 7.114]], "Te": [[7.008, 14.201, 9.498], [2.457, 7.695, 3.757], [6.04, 14.523, 13.337], [12.668, 1.507, 4.806], [14.528, 7.406, 0.903], [9.209, 4.152, 5.388], [11.408, 11.565, 14.047], [13.751, 13.045, 10.314], [0.08, 11.087, 14.091], [5.463, 8.936, 6.98], [10.747, 1.426, 8.647], [13.959, 4.361, 12.635], [5.233, 13.923, 6.309], [12.874, 7.651, 4.852], [10.095, 0.467, 12.466], [10.111, 11.489, 10.134], [8.722, 8.234, 14.724], [5.626, 6.633, 2.665], [3.329, 4.452, 10.848], [11.341, 7.651, 0.459], [13.761, 9.404, 9.1], [9.305, 13.591, 5.778], [12.494, 3.348, 0.933], [7.12, 9.945, 4.845], [9.73, 4.335, 12.912], [7.631, 11.998, 1.313], [10.901, 11.107, 3.523], [13.902, 5.298, 10.056], [0.151, 10.932, 3.272], [6.202, 10.674, 9.055], [9.034, 8.059, 4.402], [3.853, 2.905, 3.925], [2.288, 14.367, 1.202], [7.088, 2.652, 6.978], [4.129, 11.387, 3.335], [13.632, 0.22, 13.616], [13.011, 12.774, 6.604], [2.628, 8.003, 8.589]]}}, "run_times": ["melt and quench on a learned NEP in LAMMPS, and an anneal on PET-MAD-S 1.6, 6 runs (100 atoms): 743 to 975 s each on 4 vCPUs (AMD EPYC, Intel Xeon).", "r²SCAN+rVV10 relaxation in VASP, 6 runs (100 atoms): 649 to 1,150 s each on 16 vCPUs (AMD EPYC, Intel Xeon).", "r²SCAN response to a field in VASP, with no result, 2 runs: 128 to 4,431 s each on 16 vCPUs (AMD EPYC, Intel Xeon).", "r²SCAN+rVV10 elastic constants in VASP, 6 runs (100 atoms): 875 to 1,316 s each on 16 vCPUs (AMD EPYC, Intel Xeon).", "HSE06 levels in VASP, 4 runs (100 atoms): 194 to 306 s each on 16 vCPUs (AMD EPYC, Intel Xeon).", "r²SCAN optical spectrum in VASP, 4 runs (100 atoms): 523 to 746 s each on 16 vCPUs (AMD EPYC, Intel Xeon).", "r²SCAN response to a field in VASP, 2 runs (100 atoms): 1,836 to 2,577 s each on 16 vCPUs (AMD EPYC, Intel Xeon).", "r²SCAN+rVV10 force constants in VASP, 2 runs (100 atoms): 889 to 1,137 s each on 16 vCPUs (AMD EPYC)."]}